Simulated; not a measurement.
{"formula": "Ca4BiAsO", "space_group": "I4mm", "property": "lattice thermal conductivity", "of": {"temperature_K": 300}, "method": {"name": "the phonons' Boltzmann equation with three-phonon, four-phonon and isotope scattering, and wave-like tunnelling between branches, on forces from r²SCAN", "program": "The DFT code, phono3py 4.13 and FourPhonon 1.3, with our own scripts for the force constants", "known_error": "In our test of r²SCAN near 300 K on 44 crystals that are bonded in three dimensions, it lay typically 13% above single crystals' measured values and 50% above polycrystals', and one in ten was off by a factor of 2."}, "notes": ["Bi and As are ordered here on sites with like surroundings, over which a real sample may mix them at random. The conductivity is the ordered model's. Scattering by disorder is left out, so the disordered alloy's may be several times lower, above all where it mixes unlike masses.", "The conductivity is a mean over directions, for the perfect lattice as it is at 0 K, whether or not that survives to this temperature.", "The force constants were fitted to the forces in 148 randomly displaced supercells, with Born charges found by perturbation theory with r²SCAN.", "The strongest bonds set the cubic forces' share, which says little of a loosely held atom.", "The carriers' medians are weighted by the heat that each mode carries, and that of the free path needn't be the product of the other two. These medians follow whichever modes still carry the heat, so more scattering can raise them.", "Branches are counted from the lowest at each wavevector.", "The phonons' mesh has 1,350 wavevectors, and a listed mode's share of the heat is that of all its equivalent wavevectors together. The modes nearest Γ also stand for the longer waves that the mesh misses, so their shares, and those of the lowest frequencies, depend on the mesh.", "Tunnelling between branches is in the conductivity, and is left out of the shares of the heat and of the medians.", "An element's sites are numbered in the order in which the structure lists them.", "Wavevectors q are in the reciprocal axes of the conventional cell.", "The vibrations are calculated without spin–orbit coupling, which can shift them with such heavy atoms.", "The remaining notes are on the crystal's structure and ground state.", "Without spin–orbit coupling, the gap in r²SCAN of a compound of Pb, Bi or Po can be far wider than the real one, as it is in PbTe and Bi₂Te₃.", "With spin–orbit coupling a gap in r²SCAN is usually too narrow, so it needn't be nearer the real one than the gap without."], "structure": {"cell": {"a": 4.613, "c": 16.346}, "sites": [["Ca", "2a", 0, 0, 0], ["Ca", "2a", 0, 0, 0.348], ["Ca", "4b", 0, 0.5, 0.1556], ["Bi", "2a", 0, 0, 0.8023], ["As", "2a", 0, 0, 0.5283], ["O", "2a", 0, 0, 0.142]], "relaxed_in": "r²SCAN", "starting_structure": "a calculated one from the Open Quantum Materials Database"}, "values": {"conductivity_W_per_m_K": 2.9, "conductivity_by_axis_W_per_m_K": {"a": 3.3, "b": 3.3, "c": 2.1}, "isotopically_pure_conductivity_W_per_m_K": 2.9, "conductivity_in_100_nm_grains_W_per_m_K": 2.0, "conductivity_by_axis_within_one_100_nm_grain_W_per_m_K": {"a": 2.4, "b": 2.4, "c": 1.3}, "frequency_below_which_heat_is_carried_in_100_nm_grains_cm-1": {"50%": 60, "90%": 252}, "percent_of_heat_by_the_lowest_three_branches_in_100_nm_grains": 59, "lattice_thermal_diffusivity_mm2_per_s": 1.9, "isochoric_heat_capacity_MJ_per_m3_K": 1.55, "heat_carriers": {"median_free_path_nm": 36, "median_speed_km_per_s": 2.4, "median_lifetime_ps": 14, "percent_of_heat_capacity_that_carries_half_the_heat": 0.89}, "frequency_below_which_heat_is_carried_cm-1": {"50%": 44, "90%": 216}, "percent_of_heat_by_frequency_cm-1": {"0 to 50": 55, "50 to 100": 20, "100 to 150": 6, "150 to 200": 7, "200 to 250": 5, "250 to 300": 2, "over 300": 5}, "percent_of_heat_by_branch": {"1": 26, "2": 21, "3": 24, "4": 2, "5": 1, "6": 1, "7 to 21": 25}, "modes_that_carry_the_most_heat": [{"branch": 3, "at": "q = (1/15, 0, 0)", "equivalent_wavevectors": 4, "frequency_cm-1": 23, "speed_km_per_s": 4.6, "lifetime_ps": 51, "percent_of_heat": 4.4}, {"branch": 1, "at": "q = (1/15, 0, 0)", "equivalent_wavevectors": 4, "frequency_cm-1": 14, "speed_km_per_s": 2.8, "lifetime_ps": 140, "percent_of_heat": 4.2}, {"branch": 3, "at": "q = (1/15, 0, 1/3)", "equivalent_wavevectors": 8, "frequency_cm-1": 37, "speed_km_per_s": 4.1, "lifetime_ps": 24, "percent_of_heat": 3.7}, {"branch": 2, "at": "q = (1/15, 0, 1/3)", "equivalent_wavevectors": 8, "frequency_cm-1": 24, "speed_km_per_s": 2.7, "lifetime_ps": 42, "percent_of_heat": 2.8}, {"branch": 3, "at": "q = (1/15, 1/15, 1/3)", "equivalent_wavevectors": 8, "frequency_cm-1": 42, "speed_km_per_s": 3.9, "lifetime_ps": 20, "percent_of_heat": 2.3}, {"branch": 3, "at": "q = (1/15, 1/15, 0)", "equivalent_wavevectors": 4, "frequency_cm-1": 33, "speed_km_per_s": 4.3, "lifetime_ps": 32, "percent_of_heat": 2.1}, {"branch": 1, "at": "q = (1/15, 1/15, 0)", "equivalent_wavevectors": 4, "frequency_cm-1": 19, "speed_km_per_s": 2.7, "lifetime_ps": 70, "percent_of_heat": 1.9}, {"branch": 1, "at": "q = (1/15, 0, 1/3)", "equivalent_wavevectors": 8, "frequency_cm-1": 23, "speed_km_per_s": 2.7, "lifetime_ps": 28, "percent_of_heat": 1.9}], "heat_capacity_weighted_anharmonic_linewidth_percent_of_frequency": 2.2, "cubic_forces_at_classical_thermal_displacements_percent_of_harmonic": 16, "four_phonon_percent_of_heat_carrying_phonons_scattering": 8, "tunnelling_percent_of_conductivity": 5}, "ground_state": {"method": "r²SCAN", "program": "dft", "energy_above_hull_meV_per_atom": 2, "magnetic_order": "none"}, "notes_on_the_results": {"notes": ["The conductivity would be 10% higher without four-phonon scattering, and 1% lower in the relaxation-time approximation.", "Our own correction for the longest sound waves, which phono3py's mesh samples poorly, gives 12% of the conductivity.", "The grains' walls are taken to scatter every phonon. The conductivity in grains includes 0.14 W/(m K) of tunnelling, which was calculated again with the walls' scattering added to the modes' widths. The values by axis within one grain include tunnelling.", "Tunnelling isn't calculated again for the mean values without four-phonon scattering and with one isotope of each element, but is held at 0.14 W/(m K).", "By the fitted force constants, the lowest optical mode at Γ is 76 cm⁻¹, moving the atoms mostly perpendicular to c, with 45% of its kinetic energy on Bi, 32% on As and 21% on Ca (10% on Ca3); and the lowest mode of the waves that double the cell, at the zone-boundary point q = (0, 0, 1), is 41 cm⁻¹, moving the atoms mostly perpendicular to c, with 66% of its kinetic energy on Bi and 21% on Ca (14% on Ca3). A mode can be low because its atoms are heavy, so these shares needn't show which atom is held most loosely.", "A separate calculation of its harmonic spectrum, by frozen waves, found no imaginary mode at its own wavevectors."]}, "run_times": {"this_property": ["Drawing of randomly displaced supercells: 1 s on 4 vCPUs (AMD EPYC).", "r²SCAN single point, 142 runs: from 15 s (21 atoms, 12 k-points) to 36 s (35 atoms, 8 k-points) on 4 vCPUs (AMD EPYC), summing to 59 min.", "r²SCAN single point, 10 runs: from 9 s (35 atoms, 12 k-points) to 17 s (35 atoms, 3×3×3 k-mesh) on 16 vCPUs (AMD EPYC), summing to 2.3 min.", "r²SCAN DFPT permittivity and Born charges with their ground state (7 atoms, 100 k-points, 600-point k-mesh for the density and further k-points of its own for the field's response): 2.2 min on 4 vCPUs (AMD EPYC).", "phono3py and FourPhonon, phonon Boltzmann transport with three-phonon scattering and randomly sampled four-phonon processes, after a fit of force constants to given forces (7 atoms, 1,350 three-phonon q-points): 3.0 min on 16 vCPUs (AMD EPYC).", "Together these used 5.5 vCPU-hours."]}}